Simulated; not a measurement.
{"formula": "MgSc3Zr2N6", "space_group": "C2/m", "property": "plasma frequency and Fermi velocity", "method": {"name": "r²SCAN", "program": "The DFT code and BoltzTraP2 26.3.1", "known_error": "In our tests on 28 metals, its plasma frequencies missed the measured ones by 13% in the median and were mostly too high, most of all in the magnets Fe and FeSn, at 1.7 and 2.6 times the measured."}, "notes": ["BoltzTraP2 interpolated the bands from 429 irreducible k-points. The sums over the Fermi surface are at 300 K, without spin–orbit coupling. The plasma frequency is Drude's, unscreened. All electrons are taken to have one mean free path λ, which isn't calculated. Correlations that make electrons heavier are left out."], "values": {"plasma_frequency_eV": 4.01, "rms_fermi_velocity_1e5_m_per_s": 7.26, "resistivity_times_mean_free_path_1e-16_ohm_m2": 22.9, "lowest_plasma_frequency_eV": 3.11, "highest_plasma_frequency_eV": 4.46, "resistivity_times_mean_free_path_along_best_axis_1e-16_ohm_m2": 19.1, "resistivity_times_mean_free_path_along_worst_axis_1e-16_ohm_m2": 35.0}, "structure": {"cell": {"a": 13.883, "b": 3.198, "c": 6.384, "beta": 103.43}, "sites": [["Mg", "2a", 0, 0, 0], ["Sc", "2c", 0, 0, 0.5], ["Sc", "4i", 0.3371, 0, 0.1652], ["Zr", "4i", 0.3377, 0, 0.6738], ["N", "4i", 0.1666, 0, 0.5815], ["N", "4i", 0.1676, 0, 0.0852], ["N", "4i", 0.4983, 0, 0.7451]], "relaxed_in": "r²SCAN", "starting_structure": "a calculated one from the Alexandria database"}, "ground_state": {"method": "r²SCAN", "program": "dft", "energy_above_hull_meV_per_atom": 13, "magnetic_order": "none"}, "notes_on_the_results": {"notes": ["The plasma frequency is 4.46 eV along b, 4.33 along c and 3.11 normal to the bc plane, with a root mean square of 4.01. On their own k-mesh, these sums have 0.13 states per eV and atom at the Fermi level.", "The resistivity times λ is 19.1 × 10⁻¹⁶ Ω m² along b, 20.0 at 3° from c and 35.0 at 3° from the normal to the bc plane, with a harmonic mean of 22.9."]}, "run_times": {"this_property": ["r²SCAN single point with band energies, 3 runs (12 atoms, 288 k-points): from 9 s (bands at 168 k-points) to 11 s (bands at 429 k-points) on 16 vCPUs (AMD EPYC), summing to 30 s.", "BoltzTraP2, band interpolation and Boltzmann transport, 2 runs (12 atoms, 2 bands): 6 s (168 irreducible k-points) and 8 s (429 irreducible k-points) on 4 vCPUs (AMD EPYC).", "Together these used 8.9 vCPU-minutes."]}}